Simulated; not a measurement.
{"series": "Core levels of the products of the adsorption of the compounds MCl5 on Mo(110), with half a layer of O in threefold hollows (2×1)", "what_changes": "the central atom M", "about": "These values are gathered from the members' own records, and the series may have further members that aren't given here. A pair of members is compared in the methods that have both. The methods disagree on it if two put it in opposite orders, each by more than any stated margin, and it's otherwise too close to tell if one is within that margin. Signs are counted likewise. A percentage is null where the mean size is within the margin. Agreement between methods doesn't show that they're right.", "quantities": [{"quantity": "Cl 2p3/2 binding energy from the Fermi level, in eV", "methods_and_checks": ["Plane-wave PAW DFT in VASP 6.6.1, as the difference of total energies with and without a core hole, corrected on a surface for the hole's periodic images. Each functional takes the same structure, which r²SCAN+rVV10 in our DFT code relaxed, mostly from a learned potential's proposal. Each element's binding energies are tied to one measured line, so the functionals' agreement on their size shows little, and it's their changes between members that test them. The runs have a frozen core, and on our test molecules r²SCAN's 2p shifts of Al, Si, P and S were on average 6 to 7% larger than all-electron PySCF's, by up to 0.6 eV, and some metals' were off by as large a share or more. A small shift whose initial- and final-state parts nearly cancel can be off by a larger one. A member with unlike atoms of an element gives the sort that its note names. Unless the quantity names an element, that atom can be of another element from one member to the next, as the one that binds comes first. Outside metals each face has its own zero, its vacuum level, so a change of binding energy between faces includes that of their potentials, and spectra wouldn't show it as it stands. Members can differ in their site and coverage, and their own records have the known errors."], "members": [{"member": "MoCl5", "note": "2p3/2 of Cl, bonded to 3 Mo of the surface; its sort is unchecked against measurements", "r²SCAN": 198.84, "RPBE": 198.93, "PBEsol": 198.99}, {"member": "TaCl5", "note": "2p3/2 of Cl, bonded to 3 Mo of the surface; its sort is unchecked against measurements", "r²SCAN": 198.88, "RPBE": 198.94, "PBEsol": 199.01}, {"member": "WCl5", "note": "2p3/2 of Cl, bonded to 3 Mo of the surface; its sort is unchecked against measurements", "r²SCAN": 198.87, "RPBE": 198.94, "PBEsol": 199.0}], "agreement": {"margin": 0.1, "all methods": {"on_each_member's_sign": {"agree": 3, "disagree": 0}, "on_each_pair's_order": {"agree": 0, "disagree": 0, "too_close_to_tell": 3}}, "RPBE against r²SCAN": {"on_each_member's_sign": {"agree": 3, "disagree": 0}, "on_each_pair's_order": {"agree": 0, "disagree": 0, "too_close_to_tell": 3}, "mean_difference": 0.0733, "mean_absolute_difference_as_percent_of_the_mean_size": 0.0, "mean_absolute_difference_in_changes_between_members_as_percent_of_their_mean_size": null}, "PBEsol against r²SCAN": {"on_each_member's_sign": {"agree": 3, "disagree": 0}, "on_each_pair's_order": {"agree": 0, "disagree": 0, "too_close_to_tell": 3}, "mean_difference": 0.137, "mean_absolute_difference_as_percent_of_the_mean_size": 0.1, "mean_absolute_difference_in_changes_between_members_as_percent_of_their_mean_size": null}}}, {"quantity": "shift from the substrate's own line, of a surface atom that the species has changed, in eV", "methods_and_checks": ["Plane-wave PAW DFT in VASP 6.6.1, as the difference of total energies with and without a core hole, corrected on a surface for the hole's periodic images. Each functional takes the same structure, which r²SCAN+rVV10 in our DFT code relaxed, mostly from a learned potential's proposal. Each element's binding energies are tied to one measured line, so the functionals' agreement on their size shows little, and it's their changes between members that test them. The runs have a frozen core, and on our test molecules r²SCAN's 2p shifts of Al, Si, P and S were on average 6 to 7% larger than all-electron PySCF's, by up to 0.6 eV, and some metals' were off by as large a share or more. A small shift whose initial- and final-state parts nearly cancel can be off by a larger one. A member with unlike atoms of an element gives the sort that its note names. Unless the quantity names an element, that atom can be of another element from one member to the next, as the one that binds comes first. Outside metals each face has its own zero, its vacuum level, so a change of binding energy between faces includes that of their potentials, and spectra wouldn't show it as it stands. Members can differ in their site and coverage, and their own records have the known errors."], "members": [{"member": "MoCl5", "note": "3d5/2 of surface Mo bonded to O and 10 Mo, and to Cl of the species; its sort is unchecked against measurements", "r²SCAN": 0.22, "RPBE": 0.17, "PBEsol": 0.17}, {"member": "TaCl5", "note": "3d5/2 of surface Mo bonded to O and 10 Mo, and to Cl of the species; its sort is unchecked against measurements", "r²SCAN": 0.19, "RPBE": 0.15, "PBEsol": 0.15}, {"member": "WCl5", "note": "3d5/2 of surface Mo bonded to O and 10 Mo, and to Cl of the species; its sort is unchecked against measurements", "r²SCAN": 0.2, "RPBE": 0.15, "PBEsol": 0.15}], "agreement": {"margin": 0.1, "all methods": {"on_each_member's_sign": {"agree": 3, "disagree": 0}, "on_each_pair's_order": {"agree": 0, "disagree": 0, "too_close_to_tell": 3}}, "RPBE against r²SCAN": {"on_each_member's_sign": {"agree": 3, "disagree": 0}, "on_each_pair's_order": {"agree": 0, "disagree": 0, "too_close_to_tell": 3}, "mean_difference": -0.0467, "mean_absolute_difference_as_percent_of_the_mean_size": 23.0, "mean_absolute_difference_in_changes_between_members_as_percent_of_their_mean_size": null}, "PBEsol against r²SCAN": {"on_each_member's_sign": {"agree": 3, "disagree": 0}, "on_each_pair's_order": {"agree": 0, "disagree": 0, "too_close_to_tell": 3}, "mean_difference": -0.0467, "mean_absolute_difference_as_percent_of_the_mean_size": 23.0, "mean_absolute_difference_in_changes_between_members_as_percent_of_their_mean_size": null}}}]}